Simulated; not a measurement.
{"formula": "K4TlBr5", "space_group": "I4/m", "property": "refractive index and optical absorption", "method": {"name": "r²SCAN+rVV10 by independent particles, moved to HSE06's gap, without excitons, local fields, phonons or spin–orbit coupling", "program": "dft", "known_error": "In our tests on 54 crystals with direct gaps over 1.2 eV, it missed the refractive index measured below the gap by 3% on average, while Abbe numbers were about a quarter too high, and absorption near the edge was often only half the measured."}, "notes": ["If p, d or f levels of Tl form a band edge, spin–orbit coupling mixes them, which can shrink the spread between polarisations.", "The onsets share the error of HSE06's gap. In our tests on ten halides of Tl or Pb, HSE06 without spin–orbit coupling missed the measured gap by 0.3 eV on average, either way.", "In our tests on five halides of Tl or Pb, HSE06's gap with the coupling was 0.4 to 1.0 eV narrower than the measured one.", "Coordinates of k are in the reciprocal axes of the conventional cell.", "The remaining notes are on the crystal's structure and ground state.", "Without spin–orbit coupling, the gap in r²SCAN+rVV10 of a halide of Tl or Pb is typically about 10% too narrow.", "With spin–orbit coupling a gap in r²SCAN+rVV10 is usually too narrow, so it needn't be nearer the real one than the gap without."], "caution": "Some of these results are doubtful; see the notes after them.", "structure": {"cell": {"a": 10.364, "c": 6.553}, "sites": [["K", "8h", 0.2006, 0.398, 0], ["Tl", "2a", 0, 0, 0], ["Br", "2b", 0, 0, 0.5], ["Br", "8h", 0.101, 0.6964, 0]], "relaxed_in": "r²SCAN+rVV10", "starting_structure": "a calculated one from the Alexandria database"}, "values": {"refractive_index_at_long_wavelengths": 1.74, "electronic_permittivity": 3.04, "refractive_index_at_589_nm": 1.79, "refractive_index_at_589_nm_by_polarisation": {"across c": 1.77, "along c": 1.81}, "birefringence_at_long_wavelengths": 0.025, "birefringence_at_589_nm": 0.035, "abbe_number": 24, "onset_of_direct_absorption_at_1_per_μm_eV": 4.55, "onset_above_band_gap_eV": 0.02, "onset_of_direct_absorption_at_10_per_μm_eV": 4.55, "direct_absorption_at_589_nm_per_μm": 0, "efficiency_of_an_ideal_solar_cell_0.5_μm_thick_by_direct_absorption_percent": 0.0}, "ground_state": {"method": "r²SCAN+rVV10", "program": "dft", "energy_above_hull_meV_per_atom": 6, "magnetic_order": "none"}, "notes_on_the_results": {"notes": ["Every transition is moved up by 0.45 eV, which makes the least direct gap 4.55 eV, as in HSE06. That is also its band gap, to within 0.02 eV.", "The transition across r²SCAN+rVV10's least direct gap, at the zone-boundary point k = (0.5, 0, 0.5), is allowed: its Kane energy 2|p|²/m is 4.15 eV, as a mean over polarisations (0.06 across c and 12 along c).", "Some polarisation reaches 1 per μm at 4.55 eV, and at 4.97 eV all of them do, a spread of 0.42 eV. By axis, it is first reached at 4.97 eV across c and 4.55 eV along c.", "Up to 12 eV, the mean ε₂, smoothed by 0.1 eV, has peaks of 4.5 at 6.3 eV, 3.6 at 8.3 eV, 3.6 at 9.2 eV and 3.1 at 10.6 eV.", "Spin–orbit coupling, which is left out, narrows the least direct gap by 0.48 eV, and may move the onsets by as much."]}, "run_times": {"this_property": ["HSE06 single point with band energies (10 atoms, 3×3×3 k-mesh, bands at 3 k-points): 22 s on 16 vCPUs (Intel Xeon).", "r²SCAN+rVV10 single point with independent-particle optics (10 atoms, 45 k-points, 103 bands, k·p interpolation between the k-points): 44 s on 4 vCPUs (AMD EPYC).", "r²SCAN+rVV10 single point with independent-particle optics (10 atoms, 45 k-points, 1 k-point for the optics, 29 empty bands): 22 s on 4 vCPUs (AMD EPYC).", "Together these used 10 vCPU-minutes."]}}